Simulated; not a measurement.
{"title": "H₂O breaking the Ge–Ge back bond of (*Ge)₂(*GeH)GeH, on Ge(100)-(2×1), with one H on each dimer atom", "sort": "cleavage of a back bond", "process": "chemical etching, by neutral molecules or atoms in a vacuum, with no ions, light or solvent", "equation": "(*Ge)₂(*GeH)GeH + H₂O(g) → (*Ge)(*GeH)GeH(OH) + *GeH", "notation": "A star marks an atom that is bound to the rest of the solid, a dot a dangling bond, and (g) one molecule or atom in the gas.", "surface": "Ge(100)-(2×1), with one H on each dimer atom.", "molecules": ["H₂O, water"], "series": [{"series": "A molecule breaks one of a surface atom's bonds (the proton's relay: none; the surface: Ge(100)-(2×1), with one H on each dimer atom; the site: 1; the bond: to *Ge (a back bond); the atom's end groups: H; the atom's bonds to the solid: 3)", "what_changes": "the etchant", "here": "H₂O"}, {"series": "A molecule breaks one of a surface atom's bonds (the etchant: H₂O; the surface: Ge(100)-(2×1), with one H on each dimer atom; the site: 1; the bond: to *Ge (a back bond); the atom's end groups: H; the atom's bonds to the solid: 3)", "what_changes": "the proton's relay", "here": "none"}, {"series": "A molecule breaks one of a surface atom's bonds (the etchant: H₂O; the proton's relay: none; the surface: Ge(100)-(2×1), with one H on each dimer atom; the site: 1; the atom's end groups: H; the atom's bonds to the solid: 3; the kind of bond: one to the solid)", "what_changes": "the bond", "here": "to *Ge (a back bond)"}, {"series": "A molecule breaks one of a surface atom's bonds (the etchant: H₂O; the proton's relay: none; the surface: Ge(100)-(2×1), with one H on each dimer atom; the site: 1; the bond: to *Ge (a back bond); the atom's bonds to the solid: 3)", "what_changes": "the atom's end groups", "here": "H"}, {"series": "A molecule breaks one of a surface atom's bonds (the etchant: H₂O; the proton's relay: none; the atom's end groups: H; the atom's bonds to the solid: 3; the kind of bond: one to the solid)", "what_changes": "the surface and its site, and where an atom has unlike bonds the one that breaks", "here": "Ge(100)-(2×1), with one H on each dimer atom; site 1; (*Ge)₂(*GeH)GeH; bond to *Ge (a back bond)"}], "method": {"slab": "The slab was cut from the bulk crystal, with 7 atomic layers and an H-capped back. The lowest 2 layers and their H are held. For this record DFT relaxed all but the 32 held atoms of the slab's 80 (Ge₅₆H₂₄), in a periodic cell of 11.31 by 11.31 Å at 90° (1.28 nm²) that is 25 Å high.", "dft": "Plane-wave PAW DFT, with a cutoff of 540 eV (around which the plane waves fade out), a 2×2 mesh of k-points shifted from Γ by 0.5 and 0.5 of a step, Gaussian smearing of 0.01 eV and a dipole correction. Each gas is one molecule in a box, at the same cutoff. Structures were converged on r²SCAN+rVV10's own forces, to 0.03 eV/Å unless a doubt says otherwise, by our optimiser, in which a learned potential only chooses the next point. Each energy is then a single point with a search for lower electronic states, magnetic ones included. The values in HSE06-D3(BJ), rev-vdW-DF2, RPBE and ωB97M-V are such single points on r²SCAN+rVV10's structures, and not those methods' own minima or saddles. RPBE has no dispersion term, so can put a state that dispersion binds, as it does a large adsorbed molecule, far too high.", "search": "Paths were searched with the potential PET-MAD (PET-MAD-S 1.6, learned from r²SCAN without spin), with D3(BJ) added. From 2 choices of reacting atoms it relaxed 111 poses with the bonds half made, tried to climb from 16 of them to saddles, and drove the bonds from 10 other starts, and found 26 paths, repeats included. 2 of the lowest paths were then tried in DFT. The record gives one that runs downhill from the gas if there is one, and otherwise the lowest, preferring those without side reactions. Each saddle has a negative curvature in DFT, and was followed down on both sides. A lower path, or another reaction altogether, may exist. Any barrier between the gas and the path's start wasn't searched for in DFT. Beside those counts, a second search from 36 new starts, with another learned potential, offered DFT one further path.", "zero_point_terms": "They are harmonic, from the vibrations of 13 atoms at and around the reacting bonds, with all the others held.", "warnings": "The optimiser's points go through the program's interface for dynamics, which can warn of a trajectory's energy whenever the search jumps to an unrelated structure. A real change of electronic state at a given structure shows against its single point, and is then listed as a doubt."}, "known_errors": ["Where 17 saddles from the same search were set against experiments, mostly for small molecules on silicon and metals, r²SCAN+rVV10's energy from the gas was off by 0.38 eV on average (70% of their mean size), and too low in 16. Against seven measured activation energies of eliminations from silanes, halodisilanes and germanes in the gas, r²SCAN+rVV10 with zero-point terms was off by 0.18 eV on average (8%), and missed our mark on the changes between like reactions (0.28 eV off, or about 100% of their mean size). On those molecules ωB97M-V (7%) and CCSD(T) (5%) met our marks. The highest step of one atom's removal didn't predict the measured activation energies of eight whole etches of Si and SiO₂, and missed our mark. Three of those, all by halogens or their atoms, had a stage for which no path to a stable product was found, and the other five were off by 0.8 eV on average (about 80%).", "In a random 44 steps with a whole barrier, a harder search from another seed moved that by a mean 0.04 eV (3%), and lowered no highest saddle by over 0.05 eV, but in two it found only a barrier 0.3 or 0.5 eV (5 or 48%) higher. Of eight with a partial or stray path, it lowered one by 1.05 eV (75% of those barriers' mean). Of 11 with no barrier, it gave a saddle in one. ", "Energies are electronic ones, extrapolated to no smearing, with no zero-point, thermal or entropy terms and no spin–orbit coupling. They hold for this slab and coverage, and the slab's size wasn't varied for this case."], "reacting_bonds": {"mechanism_searched": "The reacting Ge atom gains OH, and the Ge atom from which it parts gains H.", "site_and_mechanism": "directly", "bonds_to_form": ["Ge49–O81", "Ge42–H82"], "bonds_to_break": ["O81–H82", "Ge49–Ge42"]}, "outcome": "One saddle was found on the path.", "values": [{"quantity": "barrier", "definition": "The energy of the saddle less that of the path's start.", "eV": {"r²SCAN+rVV10": 1.69, "HSE06-D3(BJ)": 1.82, "rev-vdW-DF2": 1.59, "RPBE": 1.69, "ωB97M-V": 1.87}, "agreement": "The slab's 4 methods with dispersion span 0.28 eV, or 17% of r²SCAN+rVV10's value.", "zero_point_term_to_add_eV": {"r²SCAN+rVV10": -0.1}}, {"quantity": "saddle's energy from the gas", "definition": "The energy of the saddle less that of the reactants apart. It's negative where the saddle lies below the gas's level.", "eV": {"r²SCAN+rVV10": 1.43, "HSE06-D3(BJ)": 1.59, "rev-vdW-DF2": 1.38, "RPBE": 1.78, "ωB97M-V": 1.61}, "agreement": "The slab's 4 methods with dispersion agree on the sign, and span 0.23 eV, or 16% of r²SCAN+rVV10's value. RPBE, without dispersion, has the same sign as r²SCAN+rVV10.", "zero_point_term_to_add_eV": {"r²SCAN+rVV10": -0.05}}, {"quantity": "reverse barrier", "definition": "The energy of the saddle less that of the path's end.", "eV": {"r²SCAN+rVV10": 0.73, "HSE06-D3(BJ)": 0.75, "rev-vdW-DF2": 0.63, "RPBE": 0.7, "ωB97M-V": 0.87}, "agreement": "The slab's 4 methods with dispersion span 0.24 eV, or 33% of r²SCAN+rVV10's value.", "zero_point_term_to_add_eV": {"r²SCAN+rVV10": -0.05}}, {"quantity": "largest rise", "definition": "Each method's own largest rise from one state to a later one, between the reactants and the products, among the states that it calculated. In r²SCAN+rVV10 it's from the path's start to the saddle.", "eV": {"r²SCAN+rVV10": 1.69, "HSE06-D3(BJ)": 1.82, "rev-vdW-DF2": 1.59, "RPBE": 1.78, "ωB97M-V": 1.87}, "agreement": "The slab's 4 methods with dispersion span 0.28 eV, or 17% of r²SCAN+rVV10's value.", "zero_point_term_to_add_eV": {"r²SCAN+rVV10": -0.1}}, {"quantity": "adsorption energy", "definition": "The energy of the path's start less that of the reactants apart. It's negative where the gas binds, before it reacts. Only places near the reacting sites were searched.", "eV": {"r²SCAN+rVV10": -0.26, "HSE06-D3(BJ)": -0.24, "rev-vdW-DF2": -0.21, "RPBE": 0.09, "ωB97M-V": -0.26}, "agreement": "The slab's 4 methods with dispersion agree on the sign, and span 0.05 eV, or 19% of r²SCAN+rVV10's value. RPBE, without dispersion, has the opposite sign to r²SCAN+rVV10.", "zero_point_term_to_add_eV": {"r²SCAN+rVV10": 0.05}}, {"quantity": "reaction energy", "definition": "The energy of the path's end less that of the reactants apart. It's negative where the step releases energy. The product is the minimum in which this path ends, and may not be the lowest.", "eV": {"r²SCAN+rVV10": 0.69, "HSE06-D3(BJ)": 0.84, "rev-vdW-DF2": 0.75, "RPBE": 1.08, "ωB97M-V": 0.75}, "agreement": "The slab's 4 methods with dispersion agree on the sign, and span 0.15 eV, or 22% of r²SCAN+rVV10's value. RPBE, without dispersion, has the same sign as r²SCAN+rVV10.", "zero_point_term_to_add_eV": {"r²SCAN+rVV10": -0.01}}, {"quantity": "reaction energy to the lowest product found", "definition": "The same equation's energy, to the lowest product found, which was built from another form of it by exchanging the places of unlike groups on one or two atoms, and relaxed by DFT. No path to that product was calculated. This case's series take this value. Its route or site: directly. In it Ge42 is bonded to H82, Ge37, Ge50 and Ge34; Ge49 is bonded to H73, O81, Ge52 and Ge41; O81 is bonded to H83 and Ge49; H82 is bonded to Ge42.", "eV": {"r²SCAN+rVV10": 0.61, "HSE06-D3(BJ)": 0.77, "rev-vdW-DF2": 0.66, "RPBE": 1.04, "ωB97M-V": 0.62}, "agreement": "The slab's 4 methods with dispersion agree on the sign, and span 0.16 eV, or 26% of r²SCAN+rVV10's value. RPBE, without dispersion, has the same sign as r²SCAN+rVV10."}], "rate_constants": {"about": "log₁₀ of rates in s⁻¹ over one saddle at one site, by harmonic transition-state theory. Each takes its method's energies, and r²SCAN+rVV10's quantum vibrations of the atoms that the zero-point terms cover, with those under 50 cm⁻¹ raised to that. The spread is that of the methods with dispersion. It isn't the whole error, since tunnelling, other paths, anharmonic motion and the other atoms' entropy are left out. None is given where a barrier is too low for the theory, or from a molecule that the method binds by under 3kT. They haven't been checked against measurements, and aren't rates of growth or etching.", "tables": [{"of": "From the gas over the saddle. It's for a free site and an ideal gas at 1 Torr, and holds while adsorbed molecules mostly desorb again. None is given where they would mostly fill the site.", "rates": [{"celsius": 25, "log10_per_second": {"r²SCAN+rVV10": -20.5, "HSE06-D3(BJ)": -23.2, "rev-vdW-DF2": -19.7, "RPBE": -26.4, "ωB97M-V": -23.6}, "spread_in_decades": 3.9}, {"celsius": 250, "log10_per_second": {"r²SCAN+rVV10": -10.7, "HSE06-D3(BJ)": -12.2, "rev-vdW-DF2": -10.2, "RPBE": -14.0, "ωB97M-V": -12.5}, "spread_in_decades": 2.3}, {"celsius": 600, "log10_per_second": {"r²SCAN+rVV10": -5.3, "HSE06-D3(BJ)": -6.2, "rev-vdW-DF2": -5.0, "RPBE": -7.3, "ωB97M-V": -6.4}, "spread_in_decades": 1.4}]}, {"of": "From the path's start over the saddle. The molecule can desorb instead, so this doesn't rank gases by how readily they react.", "rates": [{"celsius": 25, "log10_per_second": {"r²SCAN+rVV10": -15.2, "HSE06-D3(BJ)": -17.5, "rev-vdW-DF2": -13.5, "RPBE": null, "ωB97M-V": -18.3}, "spread_in_decades": 4.8}, {"celsius": 250, "log10_per_second": {"r²SCAN+rVV10": -3.9, "HSE06-D3(BJ)": -5.2, "rev-vdW-DF2": -3.0, "RPBE": null, "ωB97M-V": -5.7}, "spread_in_decades": 2.7}]}, {"of": "Backwards from the path's end over the saddle.", "rates": [{"celsius": 25, "log10_per_second": {"r²SCAN+rVV10": 0.9, "HSE06-D3(BJ)": 0.7, "rev-vdW-DF2": 2.7, "RPBE": 1.5, "ωB97M-V": -1.3}, "spread_in_decades": 4.0}, {"celsius": 250, "log10_per_second": {"r²SCAN+rVV10": 6.0, "HSE06-D3(BJ)": 5.9, "rev-vdW-DF2": 7.0, "RPBE": 6.3, "ωB97M-V": 4.7}, "spread_in_decades": 2.3}, {"celsius": 600, "log10_per_second": {"r²SCAN+rVV10": 8.7, "HSE06-D3(BJ)": 8.6, "rev-vdW-DF2": 9.3, "RPBE": 8.9, "ωB97M-V": 7.9}, "spread_in_decades": 1.4}]}]}, "states": {"about": "All of these are r²SCAN+rVV10's, unless a key names another method. An atom's number is its place in the cell, and a bonded neighbour is any atom within about 1.3 times the sum of the covalent radii, which at a saddle can be a mere contact. Energies count from the surface before the step, with any arriving gas far away. An imaginary wavenumber is from DFT's curvature along a direction that the optimiser's model gave, so its size is a lower limit. Stiff vibrations are the harmonic ones above 1300 cm⁻¹, of the atoms around the reacting bonds alone. Bader's charges are left out where their basins were doubtful, and on a slab with covalent bonds between like atoms, where their signs can mislead. Löwdin's are on another scale, and are too positive by the electrons that their orbitals miss, as their mean shows. A slab's gap and edges are those of the whole thin slab at its k-points, surface states and underside included, so they aren't the material's own. Those points omit Γ, so they can overstate even the slab's gap, and serve only to compare states. Where a molecule has no bound empty level, its LUMO is a state of its box. The dipole is the whole cell's, and is positive where its positive end is on top.", "in_order": [{"state": "the surface before the step", "is": "a minimum", "lengths_Å": {"Ge49–Ge42": 2.45}, "stiff_vibrations_per_cm": [2048, 2051, 2057], "bonded_neighbours_Å": {"Ge42": "Ge37 2.44, Ge50 2.45, Ge49 2.45, Ge34 2.48", "Ge49": "H73 1.54, Ge41 2.45, Ge42 2.45, Ge52 2.50"}, "loewdin_charges_e": {"Ge42": 0.01, "Ge49": 0.1, "mean of all atoms": 0.03}, "gap_eV": {"r²SCAN+rVV10": 1.39, "HSE06-D3(BJ)": 1.79}, "band_edges_from_the_vacuum_eV": {"r²SCAN+rVV10": {"highest_filled": -4.93, "lowest_empty": -3.54}, "HSE06-D3(BJ)": {"highest_filled": -5.11, "lowest_empty": -3.32}}, "dipole_e_Å": -0.01}, {"state": "the arriving gas", "is": "a molecule of H₂O", "lengths_Å": {"O81–H82": 0.96}, "stiff_vibrations_per_cm": [1642, 3811, 3913], "bonded_neighbours_Å": {"O81": "H82 0.96, H83 0.96", "H82": "O81 0.96"}, "loewdin_charges_e": {"O81": -0.73, "H82": 0.43, "mean of all atoms": 0.04}, "homo_lumo_gap_eV": {"r²SCAN+rVV10": 7.22, "HSE06-D3(BJ)": 7.97}}, {"state": "the path's start", "is": "a minimum", "energy_eV": -0.26, "lengths_Å": {"Ge49–O81": 3.67, "Ge42–H82": 4.11, "O81–H82": 0.96, "Ge49–Ge42": 2.44}, "stiff_vibrations_per_cm": [1636, 1997, 2049, 2068, 3743, 3832], "bonded_neighbours_Å": {"Ge42": "Ge37 2.44, Ge49 2.44, Ge50 2.45, Ge34 2.47", "Ge49": "H73 1.54, Ge42 2.44, Ge41 2.45, Ge52 2.50", "O81": "H82 0.96, H83 0.96", "H82": "O81 0.96"}, "loewdin_charges_e": {"Ge42": 0.03, "Ge49": 0.1, "O81": -0.71, "H82": 0.41, "mean of all atoms": 0.03}, "gap_eV": {"r²SCAN+rVV10": 1.39, "HSE06-D3(BJ)": 1.79}, "dipole_e_Å": 0.02}, {"state": "the saddle", "is": "a saddle", "energy_eV": 1.43, "lengths_Å": {"Ge49–O81": 1.94, "Ge42–H82": 1.84, "O81–H82": 1.18, "Ge49–Ge42": 3.5}, "angles_deg": {"H82–O81–Ge49": 94, "Ge42–Ge49–O81": 59, "O81–H82–Ge42": 168, "Ge49–Ge42–H82": 37}, "imaginary_wavenumber_per_cm": 555, "stiff_vibrations_per_cm": [1365, 2005, 2031, 2039, 3734], "bonded_neighbours_Å": {"Ge42": "H82 1.84, Ge34 2.44, Ge50 2.45, Ge37 2.45", "Ge49": "H73 1.55, O81 1.94, Ge41 2.47, Ge52 2.47", "O81": "H83 0.97, H82 1.18, Ge49 1.94", "H82": "O81 1.18, Ge42 1.84"}, "loewdin_charges_e": {"Ge42": -0.19, "Ge49": 0.46, "O81": -0.6, "H82": 0.24, "mean of all atoms": 0.03}, "gap_eV": {"r²SCAN+rVV10": 1.21, "HSE06-D3(BJ)": 1.6}, "dipole_e_Å": 0.21}, {"state": "the path's end", "is": "a minimum", "energy_eV": 0.69, "lengths_Å": {"Ge49–O81": 1.79, "Ge42–H82": 1.54, "O81–H82": 2.48, "Ge49–Ge42": 3.79}, "stiff_vibrations_per_cm": [2038, 2046, 2054, 2073, 3794], "bonded_neighbours_Å": {"Ge42": "H82 1.54, Ge37 2.43, Ge34 2.43, Ge50 2.44", "Ge49": "H73 1.54, O81 1.79, Ge52 2.48, Ge41 2.52", "O81": "H83 0.96, Ge49 1.79", "H82": "Ge42 1.54"}, "loewdin_charges_e": {"Ge42": 0.06, "Ge49": 0.59, "O81": -0.7, "H82": -0.06, "mean of all atoms": 0.03}, "gap_eV": {"r²SCAN+rVV10": 1.42, "HSE06-D3(BJ)": 1.82}, "dipole_e_Å": -0.23}]}, "structures": {"about": "Positions in Å of the reacting groups and the atoms that hold them, with the vacuum along +z. The minima and saddles are r²SCAN+rVV10's. The slab is periodic in its plane, so two bonded atoms may be printed a cell apart.", "the path's start": "Ge34 5.66 8.48 12.72; Ge37 8.48 5.66 12.44; Ge41 4.33 4.17 14.00; Ge42 7.15 6.98 14.00; Ge49 6.19 5.13 15.27; Ge50 9.03 7.94 15.24; Ge52 7.95 3.36 15.26; H73 5.82 5.49 16.71; O81 5.64 8.48 16.68; H82 5.51 9.41 16.89; H83 6.58 8.32 16.87", "the saddle": "Ge34 5.71 8.52 12.68; Ge37 8.39 5.67 12.52; Ge41 4.31 4.08 14.06; Ge42 7.04 7.01 14.06; Ge49 5.96 4.21 15.88; Ge50 8.98 7.99 15.18; Ge52 8.12 3.13 15.32; H73 5.42 3.52 17.15; O81 5.97 5.97 16.67; H82 6.30 6.50 15.67; H83 6.69 6.11 17.31", "the path's end": "Ge34 5.65 8.57 12.62; Ge37 8.46 5.63 12.44; Ge41 4.35 4.12 14.16; Ge42 7.18 7.14 13.85; Ge49 6.00 4.30 16.06; Ge50 9.00 7.97 15.24; Ge52 8.09 3.15 15.35; H73 5.41 3.34 17.11; O81 6.16 5.76 17.08; H82 6.21 6.26 14.65; H83 6.56 6.49 16.60"}, "run_times": ["search for the step's paths with the learned potential PET-MAD and D3(BJ) (83 atoms): 501 s on 16 vCPUs (Intel Xeon).", "starts for a second search with the learned potential PET-MAD and D3(BJ) (83 atoms): 233 s on 8 vCPUs (AMD EPYC).", "searches for saddles and their ends with a learned potential, and not DFT (83 atoms): 71 s on one shared H100.", "single points on a second search's paths with the learned potential PET-MAD and D3(BJ) (83 atoms): 30 s on 4 vCPUs (AMD EPYC).", "r²SCAN+rVV10 relaxation, with the learned potential PET-MAD choosing the steps, 6 runs (80 to 83 atoms): 60 to 110 s each on 16 vCPUs (AMD EPYC, AMD EPYC 9755).", "r²SCAN+rVV10 single point, with a search for lower electronic states, 9 runs (80 to 83 atoms): 90 to 212 s each on 16 vCPUs (AMD EPYC, AMD EPYC 9755).", "r²SCAN+rVV10 relaxation of a molecule in the DFT code, with the learned potential PET-MAD choosing the steps (3 atoms): 9 s on 8 vCPUs (AMD EPYC).", "r²SCAN+rVV10 single point of a molecule in the DFT code, with a search for lower electronic states (3 atoms): 13 s on 8 vCPUs (AMD EPYC).", "r²SCAN+rVV10 search for saddles and their ends in the DFT code, with the learned potential PET-MAD choosing the steps (83 atoms): 699 s on 16 vCPUs (AMD EPYC).", "rev-vdW-DF2 single point, with a search for lower electronic states, 2 runs (80 to 83 atoms): 104 to 117 s each on 16 vCPUs (AMD EPYC, Intel Xeon 6975P-C).", "RPBE single point, with a search for lower electronic states, 2 runs (80 to 83 atoms): 56 to 104 s each on 16 vCPUs (AMD EPYC, Intel Xeon 6975P-C).", "HSE06-D3(BJ) single point, with a search for lower electronic states, 2 runs (80 to 83 atoms): 23 to 27 s each on one H100.", "ωB97M-V single point, with a search for lower electronic states, 2 runs (80 to 83 atoms): 52 to 53 s each on one H100.", "rev-vdW-DF2 single point of a molecule in the DFT code, with a search for lower electronic states (3 atoms): 9 s on 8 vCPUs (AMD EPYC).", "RPBE single point of a molecule in the DFT code, with a search for lower electronic states (3 atoms): 6 s on 8 vCPUs (AMD EPYC).", "HSE06-D3(BJ) single point of a molecule in the DFT code, with a search for lower electronic states (3 atoms): 11 s on 8 vCPUs (AMD EPYC).", "ωB97M-V single point of a molecule in the DFT code, with a search for lower electronic states (3 atoms): 30 s on 8 vCPUs (AMD EPYC).", "rev-vdW-DF2 single points on 3 structures in the DFT code, with a search for lower electronic states (83 atoms): 222 s on 16 vCPUs (AMD EPYC).", "RPBE single points on 3 structures in the DFT code, with a search for lower electronic states (83 atoms): 157 s on 16 vCPUs (AMD EPYC).", "HSE06-D3(BJ) single points on 3 structures in the DFT code, with a search for lower electronic states (83 atoms): 66 s on one H200.", "ωB97M-V single points on 3 structures in the DFT code, with a search for lower electronic states (83 atoms): 164 s on one H100.", "r²SCAN+rVV10 force constants by finite differences in the DFT code, 4 runs (80 to 83 atoms): 768 to 1,247 s each on 16 vCPUs (AMD EPYC).", "r²SCAN+rVV10 force constants by finite differences in the DFT code (3 atoms): 32 s on 8 vCPUs (AMD EPYC)."]}